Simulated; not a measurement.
{"fragment": "O", "formula": "O", "covered_by": "CO*, 8 in the cell, or 7.3 a nm²", "face": "Ir(211)", "about": "Part of a network of reactions for the thermal atomic layer deposition of Ir on itself. The slab was cut from the crystal at rev-vdW-DF2's lattice (a = 3.859 Å), and is 8.5 Å thick, with its lowest 50% of atoms held. It has (111) terraces three atoms wide, between (100) steps. In rev-vdW-DF2's tests of this slab with Cl, CO and an adatom, a finer k-mesh than the energies' moved an energy of adsorption by up to 0.008 eV (0.4%), a wider cell (where the site was the same) by 0.009 eV (0.5%), and more held layers by 0.02 eV (1.2%), where the percentages are of those energies' mean size.", "method": "Plane-wave PAW DFT in our DFT code. rev-vdW-DF2 made the structures and vibrations, from starts that learned potentials proposed, and r²SCAN+rVV10, optB88-vdW and RPBE are single points on those structures. optB88-vdW is close kin to rev-vdW-DF2, so their agreement shows little. RPBE has no dispersion, so it binds large fragments too weakly, to the slab and to each other. A star marks what is adsorbed. Energies are electronic, with no zero-point energy unless they say so. PET-MAD ran with D3 dispersion. The slab is Ir72, with its lowest 36 atoms held, in a cell of 1.09 nm² by 25 Å, with a dipole correction. Its k-mesh is 2×2 shifted for structures and 3×3 shifted for energies, which are extrapolated from a Gaussian smearing of 0.2 eV. Each energy had a search for lower electronic states. rev-vdW-DF2's also tested for a magnet, and the other methods have spin only where it found one. In a bond or a structure the slab's atoms are marked (s) and the layer's (l), and z is from the slab's highest atom under the layer alone. Atoms count as bonded within 1.22 times the sum of their covalent radii plus 0.1 Å, and hollows of different stacking aren't told apart. Wavenumbers are with the slab held still, so by the reduced mass the stretch of a bond to one of its atoms is too low, by up to about half where that atom is much the lighter. The layer is held still too, so the stretch of a heavy atom's bond to one of its light atoms can be several times too low. The layer's copies are spectators, and whatever the equation names is added to them. Every structure has that same count, which stay whole on the slab but are arranged anew, and its energy is taken against the layer alone, as its own search arranged it, which needn't be the lowest way. What is added can squeeze the spectators into the rest of a small cell, which can cost more than on a wide face at this coverage. Only a metal atom that is added, bare or in a complex, may bond to spectators, and not if one of its ligands is their like. Any other bond to one counts as another species, and so as another step. Whether such a layer would form, or last at a process's temperature, isn't tested here.", "the_layer_alone_in_rev-vdW-DF2": {"copies_by_their_bonds": {"C to 1 Ir": 8}}, "known_errors": ["Against 9 binding energies of H, O and small molecules on Ru, Rh and Ir, derived from measurements, the mean absolute error was 0.33 eV (29% of the mean size) in rev-vdW-DF2, 0.49 (43%) in r²SCAN+rVV10, 0.33 (29%) in optB88-vdW and 0.29 (25%) in RPBE. In rev-vdW-DF2, all of them were too strong. RPBE's error is mostly that of NH₃ and two alkanes, which it binds too weakly or not at all. In rev-vdW-DF2, 7 differences between them of over 0.2 eV (0.61 on average) were 25% off, and 100% had the right sign. So rev-vdW-DF2 missed our pass mark (0.2 eV and 25%, with differences under 50% off and 85% right in sign). Trends between faces are barely tested. No measured case had a halogen, a precursor or a large ligand, or was on Mo or a compound.", "That check is of clean faces. Among spectators only two values were checked, water's binding among O on Ru and CO's barrier to burning among O on Rh (with 0.44 of a layer, against the measured 0.5), and the mean absolute error was 0.18 eV (20% of the mean size) in rev-vdW-DF2, 0.33 (37%) in r²SCAN+rVV10, 0.18 (21%) in optB88-vdW and 0.27 (30%) in RPBE. These are too few for a pass.", "A lower arrangement may exist. A fragment that is no step's reactant has seldom had such a start.", "Of 161 random states and tops on covered faces, a search twice as long from another seed found one lower by over 0.1 eV for 29 (18%), by 1.12 eV at most, and only a higher one for 25. It found one for 1 of the 2 that had none.", "In 14 random cases with no spin in the narrower cells, VASP's r²SCAN+rVV10 gave the saddles' heights over their two ends within 0.008 eV of this program's on average (1.0% of their mean size), and 0.04 eV at worst."], "search": "The learned potential PET-MAD relaxed 68 starts, and then 32 changes to the lowest. Some were set aside, as it bonded to a spectator (6 starts). Another learned potential relaxed the lowest again. DFT relaxed 5 of the proposed structures.", "reaction": "H2O(g) → O* + H2(g)", "its_energy_eV": {"covered": {"rev-vdW-DF2": 0.25, "r²SCAN+rVV10": 0.3, "optB88-vdW": 0.15, "RPBE": 0.67, "range": "0.52 eV, 152% of their mean size (0.15 eV without RPBE)", "signs": "agree"}, "clean": {"rev-vdW-DF2": -0.2, "r²SCAN+rVV10": -0.23, "optB88-vdW": -0.26, "RPBE": 0.08}}, "rise_from_the_clean_face_eV": {"rev-vdW-DF2": 0.46, "r²SCAN+rVV10": 0.53, "optB88-vdW": 0.41, "RPBE": 0.6, "range": "0.19 eV, 38% of their mean size (0.12 eV without RPBE)", "signs": "agree"}, "in_rev-vdW-DF2": {"bonded": "O to 2 Ir", "bonded_on_the_clean_face": "O to 2 Ir", "bonds_to_the_slab_Å": {"O1–Ir(s)": [1.92, 1.92]}, "bader_charge_e": -0.71, "work_function_eV": {"the_layer_alone": 6.34, "with_it": 6.39}, "wavenumbers_cm-1": "178 405 593", "to_the_nearest_spectators_Å": ["O1–C(l) 3.19", "O1–O(l) 3.33", "O1–C(l) 3.65"], "structure_Å": "O1 0.00 0.00 1.32; Ir(s) -1.19 0.63 -0.04; Ir(s) 0.89 -1.03 -0.03; C(l) -2.15 -2.36 1.10; O(l) 1.81 2.65 2.22; C(l) -2.77 2.34 1.77"}, "run_times": ["a search for a fragment's layers with the learned potential PET-MAD (116 atoms): 2,679 s on 16 vCPUs (AMD EPYC).", "anneals by molecular dynamics, and relaxations with a learned potential, and not DFT (88 atoms): 122 s on one shared H100.", "relaxations with a learned potential, and not DFT, 2 runs (88 to 89 atoms): 2 s each on one shared H100.", "rev-vdW-DF2 relaxation of a slab in our DFT code, 10 runs (88 to 89 atoms): 176 to 414 s each on 16 vCPUs (AMD EPYC, Intel Xeon).", "rev-vdW-DF2 single point on a slab in our DFT code, with a search for lower electronic states, 3 runs (88 to 89 atoms): 34 to 636 s each on 16 vCPUs (AMD EPYC, Intel Xeon).", "a search for a fragment's poses with the learned potential PET-MAD (73 atoms): 37 s on 16 vCPUs (AMD EPYC).", "a search for a fragment's poses among spectators with the learned potential PET-MAD (89 atoms): 417 s on 16 vCPUs (Intel Xeon).", "r²SCAN+rVV10 single point on a slab in our DFT code, with a search for lower electronic states, 2 runs (88 to 89 atoms): 312 to 399 s each on 16 vCPUs (AMD EPYC, Intel Xeon).", "optB88-vdW single point on a slab in our DFT code, with a search for lower electronic states, 2 runs (88 to 89 atoms): 70 to 84 s each on 16 vCPUs (AMD EPYC).", "RPBE single point on a slab in our DFT code, with a search for lower electronic states, 2 runs (88 to 89 atoms): 64 to 198 s each on 16 vCPUs (AMD EPYC, Intel Xeon).", "rev-vdW-DF2 force constants of an adsorbate by finite differences in our DFT code (89 atoms): 152 s on 16 vCPUs (Intel Xeon)."]}